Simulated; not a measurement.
{"formula": "Rh5Zn", "space_group": "P4/mmm", "property": "electric field gradients and quadrupole couplings", "method": {"name": "r²SCAN", "program": "dft", "known_error": "In our tests on 74 crystals, 83 quadrupole couplings of various elements lay typically 10% from the measured ones, and within 25% four times in five, though small ones can be far off."}, "notes": ["The gradients are for atoms at rest. Vzz is the tensor's principal value of largest size. A coupling is the size of eQVzz/h, for the isotope's tabulated quadrupole moment Q (Stone, IAEA, INDC(NDS)-0833, 2021). A site's number counts its element's sites in the structure's order."], "caution": "Some of these results are doubtful; see the notes after them.", "structure": {"cell": {"a": 2.708, "c": 11.155}, "sites": [["Rh", "1a", 0, 0, 0], ["Rh", "2g", 0, 0, 0.3362], ["Rh", "2h", 0.5, 0.5, 0.1697], ["Zn", "1d", 0.5, 0.5, 0.5]], "relaxed_in": "r²SCAN", "starting_structure": "a calculated one from the Alexandria database"}, "values": {"sites": {"Rh1": {"Vzz_1e21_V_per_m2": null}, "Rh2": {"Vzz_1e21_V_per_m2": 0.91, "asymmetry": 0.0}, "Rh3": {"Vzz_1e21_V_per_m2": -1.3, "asymmetry": 0.0}, "Zn": {"Vzz_1e21_V_per_m2": -2.4, "asymmetry": 0.0, "Vzz_axis": "along c", "isotope": "67Zn", "quadrupole_coupling_size_MHz": 7.07, "highest_NQR_line_MHz": 2.12}}}, "ground_state": {"method": "r²SCAN", "program": "dft", "energy_above_hull_meV_per_atom": 46, "magnetic_order": "none"}, "notes_on_the_results": {"notes": ["In 10²¹ V/m², Vzz comes out as +0.03 (asymmetry 0.00) at Rh1. That isn't given as a value, since it changes much with the k-points.", "At Rh2 and Rh3, a coarser mesh of k-points may change the gradient by up to a quarter, or by 0.04 × 10²¹ V/m² where it is small."]}, "run_times": {"this_property": ["r²SCAN single point with electric field gradients (6 atoms, 4,500 k-points): 24 s on 16 vCPUs (Intel Xeon).", "r²SCAN single point with electric field gradients (6 atoms, 2,312 k-points): 14 s on 4 vCPUs (AMD EPYC).", "Together these used 7.3 vCPU-minutes."]}}